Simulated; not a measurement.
{"formula": "SrAgGe2O6", "space_group": "C2/c", "property": "lattice thermal conductivity", "of": {"temperature_K": 300}, "method": {"name": "harmonic phonons by finite displacements in r²SCAN", "program": "Our DFT code for the forces and phonopy 4.13 for the interpolation, with our own scripts for the force constants and sums", "known_error": "In our tests of r²SCAN, 11 of 136 crystals with a measured structure had an imaginary mode, and in 7 crystals whose lowest mode was at 20i to 73i cm⁻¹, VASP's lay within 9 cm⁻¹ of it."}, "notes": ["Wavevectors q are in the reciprocal axes of the conventional cell.", "The remaining notes are on the crystal's structure and ground state.", "r²SCAN can choose the wrong magnetic order, or give one to a crystal that really has none."], "caution": "The crystal's structure or ground state is in some doubt; see the notes after the results.", "values": {"conductivity_W_per_m_K": null}, "structure": {"cell": {"a": 11.08, "b": 10.183, "c": 5.785, "beta": 110.58}, "sites": [["Ag", "4e", 0, 0.2261, 0.25], ["Sr", "4e", 0, 0.6108, 0.25], ["Ge", "8f", 0.2085, 0.0815, 0.6715], ["O", "8f", 0.1245, 0.2293, 0.6195], ["O", "8f", 0.1256, 0.4113, 0.1928], ["O", "8f", 0.1499, 0.0164, 0.3655]], "relaxed_in": "r²SCAN", "starting_structure": "a calculated one from the Alexandria database"}, "ground_state": {"method": "r²SCAN", "program": "our DFT code", "energy_above_hull_meV_per_atom": 94, "magnetic_order": "antiferromagnetic"}, "notes_on_the_results": {"notes": ["No conductivity was calculated, since the Boltzmann equation needs every phonon to be real.", "There are imaginary modes at 1 of the 6 wavevectors that were calculated. The lowest calculated mode is 49i cm⁻¹ at the zone-boundary point q = (1, 0, 0). It has 46% of its kinetic energy on O, 24% on Ge, 17% on Ag and 13% on Sr. O moves furthest. So the crystal would distort at 0 K, unless zero-point motion prevents it. Heat can make such a structure stable, which harmonic phonons can't show.", "The remaining notes are on the crystal's structure and ground state.", "Without a U, the gap in r²SCAN of a compound with moments on an open d shell can be several times too narrow."]}, "run_times": {"this_property": ["Our DFT code, r²SCAN single point, 139 runs (spin-polarised): from 34 s (40 atoms, 96 k-points) to 6.6 min (80 atoms, 48 k-points) on 16 vCPUs, summing to 6.3 h.", "Our DFT code, PBEsol+U single point, 2 runs (40 atoms, 16 k-points, spin-polarised): 45 to 50 s each on 4 vCPUs (Intel Xeon).", "Our DFT code, PBEsol+U single point, 2 runs (40 atoms, spin-polarised): 29 s (96 k-points) and 99 s (72 k-points) on 16 vCPUs.", "Our DFT code, PBEsol+U search for the lowest filling of the orbitals (40 atoms, 4 k-points, spin-polarised, light settings): 23 s on 4 vCPUs (Intel Xeon).", "Our DFT code, PBEsol+U relaxation (40 atoms, 45 k-points, spin-polarised, 7 steps): 23 s on 16 vCPUs (AMD EPYC).", "Our DFT code, PBEsol+U single point with band energies, 3 runs (40 atoms, 72 k-points, spin-polarised): from 28 s (bands at 22 k-points) to 2.3 min (bands at 91 k-points) on 16 vCPUs, summing to 5.0 min.", "Our DFT code, PBEsol+U DFPT permittivity and Born charges with their ground state (40 atoms, 72 k-points, further k-points of its own for the field's response, spin-polarised): 4.4 min on 16 vCPUs (AMD EPYC).", "phonopy, phonon spectrum and thermal properties from given force constants (20 atoms): 6 s on 4 vCPUs (AMD EPYC).", "phonopy, phonon density of states from given force constants (20 atoms): 2 s on 4 vCPUs (AMD EPYC).", "Together these used 105 vCPU-hours."]}}